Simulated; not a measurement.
{"formula": "PdO2", "space_group": "Pnnm", "property": "relaxed structure and formation energy", "method": {"name": "r²SCAN", "program": "dft", "known_error": "On oxides and halides in our tests, it missed measured formation enthalpies by 0.07 eV per atom and volumes by 1% on average. Its competing phases and elements may have used any of our builds. Put on one zero, their energies agreed within 0.13 meV per atom in nine of ten, but about one magnetic run in fifty ended in another state."}, "notes": ["A learned potential took the relaxation's first steps, and DFT finished it. No distortion of lower symmetry was looked for, except any that an order of spins or orbitals brings, so the crystal may be unstable against one.", "The hull is built from a list of measured and predicted phases of these elements, in the same method. Most of those were relaxed by a learned potential and then loosely by DFT, which in a few left the potential's cell as it was.", "In our tests the cohesive energies of 22 transition metals missed by 0.4 eV per atom on average, and a compound carries its elements' errors in proportion.", "The formation energy is relative to fcc Pd (ferromagnetic in r²SCAN, unlike the real metal; the moments lower that metal by about 10 meV per Pd atom) and O₂ molecules."], "caution": "Some of these results are doubtful; see the notes after them.", "values": {"formation_energy_eV_per_atom": -0.449, "energy_above_hull_meV_per_atom": 0, "cohesive_energy_eV_per_atom": 3.71, "band_gap_eV": 0.43, "gap_is_direct": false, "least_direct_gap_eV": 0.86, "density_g_per_cm3": 7.33, "volume_Å3_per_atom": 10.45, "magnetic_order": "none", "dimensions_of_bonding": 3, "is_polar": false, "nearest_neighbours_Å": {"Pd–O": 1.99}, "neighbours": {"Pd": "6 O (2 at 1.99 and 4 at 2.00 Å) [PdO₆ octahedron, angles 78 to 102°]", "O": "3 Pd (1 at 1.99 and 2 at 2.00 Å)"}, "shortest_distances_of_other_pairs_Å": {"Pd–Pd": 3.09}, "lowest_mixture_of_other_formulas": [{"formula": "Pd2O3", "space_group": "Cmmm", "share_of_atoms": 0.833, "formation_energy_eV_per_atom": -0.51, "structure_is_from": "OQMD"}, {"formula": "O2", "space_group": "C2/m", "share_of_atoms": 0.167, "formation_energy_eV_per_atom": -0.028, "structure_is_from": "the Materials Project"}], "energy_above_that_mixture_meV_per_atom": -19}, "measured": ["Measured on PdO2 (rutile, P42/mnm): density 7.44 g/cm³ (powder, pycnometric)."], "structure": {"cell": {"a": 4.499, "b": 4.507, "c": 3.092}, "sites": [["Pd", "2a", 0, 0, 0], ["O", "4g", 0.3599, 0.2576, 0]], "relaxed_in": "r²SCAN", "before_relaxation": {"source": "a calculated one from the Open Quantum Materials Database", "space_group": "Pnnm", "cell": {"a": 4.505, "b": 4.53, "c": 3.139}, "sites": [["Pd", "2a", 0, 0, 0], ["O", "4g", 0.3676, 0.2524, 0]]}}, "notes_on_the_results": {"notes": ["With a gap as narrow as this crystal's, r²SCAN can put the wrong valley lowest, as it does in Ge.", "Through its 6 O, Pd shares edges with 2 Pd, and corners with 8 Pd (Pd–O–Pd 125°).", "Another structure of this formula, one built by analogy with a form of PtO₂, in space group P6_3mc, lies 16 meV per atom above the crystal.", "The relaxed crystal is itself among the listed phases, one built by analogy with a form of PtO₂.", "No moments survive from a start with parallel spins.", "The band gap is indirect, from a point near k = (0, 0, 0.42) to a point near k = (0, 0.44, 0.39). The least direct gap lies at a point near k = (0.22, 0.12, 0.49). Here k is in the reciprocal axes of the conventional cell.", "In r²SCAN, a gap as narrow as this crystal's is often half the real one, or less."]}, "run_times": {"relaxation_and_ground_state": ["The learned potential PET-MAD, first guess at the structure, which DFT may not use (6 atoms): 11 s on 4 vCPUs (AMD EPYC).", "r²SCAN single point, 3 runs (6 atoms): from 6 s (144 k-points, spin-polarised) to 9 s (588 k-points) on 4 vCPUs (AMD EPYC), summing to 24 s.", "r²SCAN relaxation (6 atoms, 280 k-points, 6 steps): 9 s on 4 vCPUs (AMD EPYC).", "r²SCAN single point with band energies, 3 runs (6 atoms, 350 k-points): from 6 s (bands at 15 k-points) to 12 s (bands at 331 k-points) on 4 vCPUs (AMD EPYC), summing to 27 s.", "Together these used 4.7 vCPU-minutes."]}}